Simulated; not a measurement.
{"formula": "Pd2MnIn", "space_group": "P4/mmm", "property": "Bader charges", "method": {"name": "r²SCAN, with Bader's analysis of the density", "program": "our DFT code", "known_error": "In our tests on over 100 crystals, our DFT code's and VASP's mean charges of an element differed by 0.01 e in the median, and by about 0.3 e at most, in perchlorates, where our DFT code's match a calculation with all the electrons."}, "notes": ["A Bader charge is not an oxidation state: in a salt it's usually smaller, and in an alloy it also counts how the atoms share the space.", "Our own script averages the atoms' charges, and gives any maximum of the density on a bond between two like atoms of a non-metal or metalloid to those atoms.", "Electrons between the atoms, as in an electride, count as an atom's unless the density has a maximum there.", "The remaining notes are on the crystal's structure and ground state.", "r²SCAN can give a metal moments that are too large, or that the real one lacks, and can choose the wrong order."], "values": {"mean_charges_e": {"Pd": -0.72, "Mn": 0.86, "In": 0.59}, "mean_basin_volumes_Å3": {"Pd": 18.7, "Mn": 12.1, "In": 15.7}}, "structure": {"cell": {"a": 4.531, "c": 3.172}, "sites": [["Pd", "2e", 0, 0.5, 0.5], ["Mn", "1a", 0, 0, 0], ["In", "1c", 0.5, 0.5, 0]], "relaxed_in": "r²SCAN", "starting_structure": "a calculated one from the Open Quantum Materials Database"}, "ground_state": {"method": "r²SCAN", "program": "our DFT code", "energy_above_hull_meV_per_atom": 25, "magnetic_order": "antiferromagnetic"}, "notes_on_the_results": {"notes": ["The remaining notes are on the crystal's structure and ground state.", "The crystal lies 25 meV per atom above another structure of this formula, one from the Materials Project in space group Fm-3m."]}, "run_times": {"this_property": ["Our DFT code, r²SCAN single point with Bader charges (8 atoms, 640 k-points, spin-polarised): 57 s on 4 vCPUs (Intel Xeon)."]}}